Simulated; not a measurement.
{"property": "hyperfine couplings of a paramagnetic defect, as ESR and ENDOR would see them", "host": "wurtzite GaN", "formula": "GaN", "defect": "Be on a site of Ga next to Mn on a site of Ga", "symbol": "Be_Ga–Mn_Ga", "charge": 0, "spin_S": "3/2", "method": "Every coupling is calculated by DFT, and not measured, in the plane-wave PAW program VASP 6.6.1 (a patched build), with the tensors as in Szász, Hornos, Marsman and Gali (Phys. Rev. B 88, 075202). Each is under its method's name: the screened hybrid HSE06; DD-PBE0, an unscreened hybrid with a share of 1/ε∞ = 0.184 of exact exchange (with ε∞ from r²SCAN in our DFT code); the meta-GGA r²SCAN; or the GGA PBEsol. With less exact exchange a trapped carrier tends to spread further. The cell has 156 sites, on r²SCAN's lattice from our DFT code, with the Γ point alone, a cutoff of 405 eV and the PAW files Be_sv, Ga_d_GW, Mn_pv and N. The starting structure and the spin came from an earlier search over sites, shapes and spins, in r²SCAN and HSE06 in our DFT code. HSE06 relaxed it at that spin, aiming at forces under 0.05 eV/Å. Each method was then made self-consistent at that one structure and spin, from HSE06's orbitals. To show the one k-point's error, which is probably smaller in the hybrids, PBEsol was also run on a 2×2×2 Monkhorst–Pack mesh. The contact term includes VASP's perturbative term for the core's polarisation at Mn and N, which VASP finds with a GGA's potential in every method. It leaves out the frozen core's polarisation at Ga. No zero-field splitting is given, since this method can't give one for spins on heavier atoms or on separate anions. The calculation is scalar-relativistic, with no spin–orbit coupling, and so has no g shift and no orbital term. It has no vibrations either. Nuclear spins, moments and abundances are from EasySpin's table, after Stone (IAEA INDC(NDS)-0658 and 0650).", "lab_check": "For transition-metal guests' own nuclei, the method missed its check against 28 measured couplings: HSE06's median error in a coupling's size was 39%, with 8 within 30%. DD-PBE0's was 39%, r²SCAN's 51% and PBEsol's 48%. Even the 16 d³ and d⁵ ions of V to Fe, which have little orbital moment, were all too small in size in HSE06, by 30 to 57%. The 5 d⁷ and d⁸ ions of Co, Ni and Cu, whose orbital term is left out, were all too large, by 15 to 216%. For nuclei other than transition-metal guests' own, the method passed its check against 73 measured couplings of 45 centres: HSE06's median error in a coupling's size was 7%, with 65 within 30%. DD-PBE0's was 7%, r²SCAN's 10% and PBEsol's 19%. HSE06's median error in 16 measured quadrupole couplings' sizes was 8%, and 58 of 71 centres had the point group of their source's model. Signs weren't checked, and many of the measured values were read from abstracts or from others' tables. Another 8 measured centres have no finished calculation.", "known_error": "In tests in HSE06 on a few centres, the largest coupling of the atom with the most spin changed by up to 7% in a cell twice as large (5 centres, in SiC, AlN, Si₃N₄ and HfO₂), by up to 3% with a higher cutoff and finer grids (9 centres), and by under 1% when relaxed further (10). In the first two of those tests, weaker couplings changed by up to 11% and 6%. All of those were at the Γ point. For five more centres in smaller cells of InGaZnO₄, In₂O₃ and ZnO, three of them at a mean-value point, the higher cutoff and finer grids changed none by over 4%. In narrower gaps the spin reaches further, and the errors are larger: for Se⁺ in Si, in PBEsol, 512 sites on a mesh changed the nearest Si's coupling by about 20%, and a weaker one by over a factor of two. Each PAW file was tested on a few small radicals or free ions, against all-electron X2C in PySCF in the same functional, with the coupling's operator by our own code. Each isotope below has VASP's error in a for the worst test with s-like spin, and for the worst with pure p or d spin, whose a comes from polarisation alone, where there was such a test. Those errors are percentages of the all-electron HSE06 value, and a positive one lies on the side away from zero. With p or d spin, much of r²SCAN's and PBEsol's difference from HSE06 in a is this error in the core's treatment, so b and the atoms' spins compare the functionals more fairly. The field gradients weren't tested in that way. Quadrupole couplings of B, Zn, Ga, Ge and In may be somewhat off. Searching 61 defects again, with three times the random moves, found a lower state at 7 of their 183 stable charges (4%).", "definitions": "Couplings are for H = S·A·I, with the state's whole spin S, and include the sign of the isotope's magnetic moment. The isotropic part a is the contact term. The axial part b is half of the dipolar principal value of largest size, so an axial tensor has a + 2b along its axis and a − b across it. At g = 2, 28.0 MHz splits a line by 1 mT. Vzz is the electric field gradient's principal value of largest size, and η is |Vxx − Vyy|/|Vzz|. In the methods other than HSE06, b and Vzz are from the principal values whose axes lie nearest to HSE06's. An atom's spin is the net spin, in electrons, of all the space that is nearer to it than to any other atom, so a vacancy's is shared among its neighbours. The parts by angular momentum are those within its PAW sphere, which misses much of a diffuse orbital and can take in some of a neighbour's. Places are in Å from the defect's middle. They and the axes are in the Cartesian frame of the primitive cell below. A small v is a vacancy.", "notes": ["Spin lies in the d shell of Mn. Except in high-spin d⁵ and octahedral d³, the missing orbital term can change its couplings by up to a factor of three, or even their sign.", "The quadrupole coupling of Be may be somewhat too large, through its PAW file.", "In r²SCAN the a of Be is a little rough. "], "structure_in_HSE06": {"in_words": "One Be lies on a 4-fold site of Ga, with 4 N at 1.77 to 2.07 Å. One Mn lies on a 4-fold site of Ga, with 4 N at 1.83 to 1.94 Å. Those two atoms are 3.22 Å apart.", "atoms_as_element_x_y_z_spin": ["Be -0.78 -0.45 -1.34 0.00", "Mn 0.78 0.45 1.34 3.13", "N 0.70 0.40 -1.82 0.00", "N -2.27 0.40 -1.81 0.00", "N -0.79 -2.17 -1.81 0.00", "N -0.72 -0.42 0.73 -0.15", "N 0.81 0.46 3.23 -0.09", "N 2.35 -0.50 0.77 0.02", "N 0.75 2.30 0.77 0.02"]}, "spin_on_all_atoms_by_element": {"HSE06": {"Be": 0.0, "Ga": 0.1, "Mn": 3.13, "N": -0.23}, "DD-PBE0": {"Be": 0.0, "Ga": 0.1, "Mn": 3.01, "N": -0.11}, "r²SCAN": {"Be": 0.01, "Ga": 0.12, "Mn": 2.91, "N": -0.03}, "PBEsol": {"Be": 0.01, "Ga": 0.14, "Mn": 2.7, "N": 0.15}, "PBEsol on the mesh": {"Be": 0.01, "Ga": 0.14, "Mn": 2.7, "N": 0.16}}, "isotopes": {"⁵⁵Mn": {"I": "5/2", "γ/2π_MHz/T": 10.529, "Q_barn": 0.33, "natural_abundance_percent": 100.0, "tests_on_radicals": {"with pure d spin": {"all_electron_a_in_HSE06_MHz": -291, "VASP's_error_percent": {"HSE06": -9, "r²SCAN": 13, "PBEsol": 0}}}}, "⁹Be": {"I": "3/2", "γ/2π_MHz/T": -5.983, "Q_barn": 0.0529, "natural_abundance_percent": 100.0, "tests_on_radicals": {"with s-like spin": {"all_electron_a_in_HSE06_MHz": -180, "VASP's_error_percent": {"HSE06": 0, "r²SCAN": -8, "PBEsol": 1}}, "VASP's_error_in_b_in_HSE06_percent": -4}}, "⁶⁹Ga": {"I": "3/2", "γ/2π_MHz/T": 10.248, "Q_barn": 0.171, "natural_abundance_percent": 60.108, "tests_on_radicals": {"with s-like spin": {"all_electron_a_in_HSE06_MHz": 1783, "VASP's_error_percent": {"HSE06": -1, "r²SCAN": -3, "PBEsol": 0}}, "with pure p spin": {"all_electron_a_in_HSE06_MHz": -310, "VASP's_error_percent": {"HSE06": 22, "r²SCAN": 31, "PBEsol": 5}}, "VASP's_error_in_b_in_HSE06_percent": -2}}, "¹⁴N": {"I": "1", "γ/2π_MHz/T": 3.078, "Q_barn": 0.02044, "natural_abundance_percent": 99.632, "tests_on_radicals": {"with s-like spin": {"all_electron_a_in_HSE06_MHz": 127, "VASP's_error_percent": {"HSE06": 2, "r²SCAN": 13, "PBEsol": 5}}, "with pure p spin": {"all_electron_a_in_HSE06_MHz": 26.2, "VASP's_error_percent": {"HSE06": 6, "r²SCAN": 67, "PBEsol": 22}}, "VASP's_error_in_b_in_HSE06_percent": 3}}}, "about_the_shells": "No symmetry was imposed on the runs. The approximate point group has those of the crystal's operations that keep the nearby atoms within 0.07 Å (0.2 Å in a flexible network, if its bonds match), and the main spins and their couplings within 15%, in HSE06 or on a mesh if one was run. Spins and tensors are averaged over it, since the supercell and its k-point often have less symmetry than the defect. Where they split like nuclei by more than that, the group found is too low. A shell is the nuclei of one element that lie about as far from the defect's middle and whose principal values match within about 5% of the largest, by symmetry or by chance. Its values are their mean, and its place, neighbours and axis are those of one of them. Only the defect's own atoms, those with the most spin and the most strongly coupled are given, and none that lies nearly as close to the defect's image in the next cell. The values are for one frozen structure, whose spin can be gathered on fewer atoms than ESR finds. A real centre that hops or tunnels between like distortions shows their average, and one on another of the host's sites may differ.", "approximate_point_group": "Cs", "shells": [{"nucleus": "⁵⁵Mn", "count": 1, "role": "the defect's own and the one with the most spin in HSE06", "place_Å": "0.78 0.45 1.34", "neighbours": "4 N at 1.83 to 1.94 Å", "spin_on_each_atom": {"HSE06": 3.126, "DD-PBE0": 3.006, "r²SCAN": 2.908, "PBEsol": 2.703, "PBEsol on the mesh": 2.696}, "spin_in_its_sphere_in_HSE06": {"s": 0.021, "p": 0.022, "d": 3.029}, "isotropic_a_MHz": {"HSE06": -92.0, "DD-PBE0": -92.2, "r²SCAN": -69.3, "PBEsol": -86.3, "PBEsol on the mesh": -85.7}, "core's_part_of_a_in_HSE06_MHz": -257, "axial_b_MHz": {"HSE06": -33.1, "DD-PBE0": -33.6, "r²SCAN": -31.4, "PBEsol": -33.7, "PBEsol on the mesh": -33.7}, "principal_values_in_HSE06_MHz": [-158, -69.0, -48.8], "axis_of_b_in_HSE06": "0.55 0.32 0.77", "quadrupole_coupling_eQVzz/h_MHz": {"HSE06": 71.4, "DD-PBE0": 70.9, "r²SCAN": 65.5, "PBEsol": 67.3, "PBEsol on the mesh": 67.4}, "η_in_HSE06": 0.69}, {"nucleus": "⁹Be", "count": 1, "role": "the defect's own", "place_Å": "-0.78 -0.45 -1.34", "from_the_nearest_atom_with_the_most_spin_Å": 3.22, "neighbours": "3 N at 1.77 to 1.78 Å", "spin_on_each_atom": {"HSE06": 0.003, "DD-PBE0": 0.004, "r²SCAN": 0.005, "PBEsol": 0.006, "PBEsol on the mesh": 0.006}, "spin_in_its_sphere_in_HSE06": {"s": 0.001, "p": 0.001}, "isotropic_a_MHz": {"HSE06": -0.57, "DD-PBE0": -0.54, "r²SCAN": -0.57, "PBEsol": -0.5, "PBEsol on the mesh": -0.48}, "axial_b_MHz": {"HSE06": -0.32, "DD-PBE0": -0.32, "r²SCAN": -0.32, "PBEsol": -0.32, "PBEsol on the mesh": -0.32}, "principal_values_in_HSE06_MHz": [-1.22, -0.28, -0.21], "axis_of_b_in_HSE06": "0.53 0.30 0.79", "quadrupole_coupling_eQVzz/h_MHz": {"HSE06": 1.05, "DD-PBE0": 1.04, "r²SCAN": 1.0, "PBEsol": 1.01, "PBEsol on the mesh": 1.01}, "η_in_HSE06": 0.07}, {"nucleus": "⁶⁹Ga", "count": 2, "place_Å": "-0.77 -2.29 1.36", "from_the_nearest_atom_with_the_most_spin_Å": 3.14, "neighbours": "4 N at 1.93 to 1.97 Å", "spin_on_each_atom": {"HSE06": 0.013, "DD-PBE0": 0.013, "r²SCAN": 0.015, "PBEsol": 0.017, "PBEsol on the mesh": 0.018}, "spin_in_its_sphere_in_HSE06": {"s": 0.006, "p": 0.009, "d": -0.001}, "isotropic_a_MHz": {"HSE06": 38.1, "DD-PBE0": 38.2, "r²SCAN": 43.5, "PBEsol": 44.2, "PBEsol on the mesh": 46.6}, "axial_b_MHz": {"HSE06": 1.86, "DD-PBE0": 1.99, "r²SCAN": 2.14, "PBEsol": 2.38, "PBEsol on the mesh": 2.36}, "principal_values_in_HSE06_MHz": [41.8, 36.3, 36.1], "axis_of_b_in_HSE06": "0.10 0.95 -0.30", "quadrupole_coupling_eQVzz/h_MHz": {"HSE06": 7.83, "DD-PBE0": 7.7, "r²SCAN": 7.23, "PBEsol": 7.26, "PBEsol on the mesh": 7.24}, "η_in_HSE06": 0.95}, {"nucleus": "⁶⁹Ga", "count": 2, "place_Å": "2.41 -0.48 3.95", "from_the_nearest_atom_with_the_most_spin_Å": 3.22, "neighbours": "4 N at 1.93 to 1.99 Å", "spin_on_each_atom": {"HSE06": 0.009, "DD-PBE0": 0.009, "r²SCAN": 0.011, "PBEsol": 0.012, "PBEsol on the mesh": 0.012}, "spin_in_its_sphere_in_HSE06": {"s": 0.004, "p": 0.007}, "isotropic_a_MHz": {"HSE06": 21.3, "DD-PBE0": 21.2, "r²SCAN": 24.9, "PBEsol": 25.3, "PBEsol on the mesh": 26.2}, "axial_b_MHz": {"HSE06": 1.47, "DD-PBE0": 1.57, "r²SCAN": 1.71, "PBEsol": 1.95, "PBEsol on the mesh": 1.93}, "principal_values_in_HSE06_MHz": [24.2, 20.0, 19.7], "axis_of_b_in_HSE06": "0.78 -0.42 0.47", "quadrupole_coupling_eQVzz/h_MHz": {"HSE06": 13.6, "DD-PBE0": 13.4, "r²SCAN": 12.9, "PBEsol": 12.9, "PBEsol on the mesh": 13.0}, "η_in_HSE06": 0.56}, {"nucleus": "⁶⁹Ga", "count": 2, "place_Å": "2.40 -2.34 1.39", "from_the_nearest_atom_with_the_most_spin_Å": 3.23, "neighbours": "4 N at 1.93 to 1.95 Å", "spin_on_each_atom": {"HSE06": 0.013, "DD-PBE0": 0.013, "r²SCAN": 0.014, "PBEsol": 0.017, "PBEsol on the mesh": 0.017}, "spin_in_its_sphere_in_HSE06": {"s": 0.004, "p": 0.006, "d": 0.003}, "isotropic_a_MHz": {"HSE06": 20.1, "DD-PBE0": 20.9, "r²SCAN": 23.6, "PBEsol": 27.0, "PBEsol on the mesh": 29.0}, "axial_b_MHz": {"HSE06": 1.56, "DD-PBE0": 1.63, "r²SCAN": 1.69, "PBEsol": 1.85, "PBEsol on the mesh": 1.83}, "principal_values_in_HSE06_MHz": [23.2, 19.1, 18.0], "axis_of_b_in_HSE06": "0.05 0.93 -0.35", "quadrupole_coupling_eQVzz/h_MHz": {"HSE06": -4.94, "DD-PBE0": -4.96, "r²SCAN": -4.96, "PBEsol": -4.93, "PBEsol on the mesh": -4.97}, "η_in_HSE06": 0.94}, {"nucleus": "⁶⁹Ga", "count": 1, "place_Å": "-0.81 -0.47 3.95", "from_the_nearest_atom_with_the_most_spin_Å": 3.19, "neighbours": "4 N at 1.93 to 2.00 Å", "spin_on_each_atom": {"HSE06": 0.006, "DD-PBE0": 0.006, "r²SCAN": 0.007, "PBEsol": 0.007, "PBEsol on the mesh": 0.007}, "spin_in_its_sphere_in_HSE06": {"s": 0.003, "p": 0.004}, "isotropic_a_MHz": {"HSE06": 15.9, "DD-PBE0": 14.8, "r²SCAN": 16.9, "PBEsol": 13.9, "PBEsol on the mesh": 14.3}, "axial_b_MHz": {"HSE06": 0.9, "DD-PBE0": 0.93, "r²SCAN": 0.98, "PBEsol": 1.01, "PBEsol on the mesh": 0.99}, "principal_values_in_HSE06_MHz": [17.7, 15.1, 15.0], "axis_of_b_in_HSE06": "0.68 0.39 -0.62", "quadrupole_coupling_eQVzz/h_MHz": {"HSE06": 16.9, "DD-PBE0": 16.8, "r²SCAN": 16.2, "PBEsol": 16.5, "PBEsol on the mesh": 16.5}, "η_in_HSE06": 0.48}, {"nucleus": "⁶⁹Ga", "count": 2, "place_Å": "2.32 -0.47 -1.23", "from_the_nearest_atom_with_the_most_spin_Å": 3.13, "neighbours": "4 N at 1.93 to 2.00 Å", "spin_on_each_atom": {"HSE06": 0.005, "DD-PBE0": 0.005, "r²SCAN": 0.006, "PBEsol": 0.007, "PBEsol on the mesh": 0.007}, "spin_in_its_sphere_in_HSE06": {"s": 0.002, "p": 0.003}, "isotropic_a_MHz": {"HSE06": 13.7, "DD-PBE0": 13.6, "r²SCAN": 15.0, "PBEsol": 15.8, "PBEsol on the mesh": 15.7}, "axial_b_MHz": {"HSE06": 0.87, "DD-PBE0": 0.92, "r²SCAN": 0.92, "PBEsol": 1.12, "PBEsol on the mesh": 1.13}, "principal_values_in_HSE06_MHz": [15.4, 13.0, 12.6], "axis_of_b_in_HSE06": "-0.31 0.21 0.93", "quadrupole_coupling_eQVzz/h_MHz": {"HSE06": 15.4, "DD-PBE0": 15.5, "r²SCAN": 15.3, "PBEsol": 15.3, "PBEsol on the mesh": 15.3}, "η_in_HSE06": 0.92}, {"nucleus": "¹⁴N", "count": 1, "place_Å": "-0.72 -0.42 0.73", "from_the_nearest_atom_with_the_most_spin_Å": 1.83, "neighbours": "1 Mn at 1.83 Å, 2 Ga at 1.97 to 1.98 Å and 1 Be at 2.07 Å", "spin_on_each_atom": {"HSE06": -0.148, "DD-PBE0": -0.104, "r²SCAN": -0.067, "PBEsol": -0.011, "PBEsol on the mesh": -0.012}, "spin_in_its_sphere_in_HSE06": {"s": -0.006, "p": -0.12}, "isotropic_a_MHz": {"HSE06": -2.49, "DD-PBE0": -1.94, "r²SCAN": -1.3, "PBEsol": -1.04, "PBEsol on the mesh": -1.01}, "core's_part_of_a_in_HSE06_MHz": 2.88, "axial_b_MHz": {"HSE06": -3.24, "DD-PBE0": -2.72, "r²SCAN": -2.28, "PBEsol": -1.66, "PBEsol on the mesh": -1.67}, "principal_values_in_HSE06_MHz": [-8.97, 1.96, -0.47], "axis_of_b_in_HSE06": "0.74 0.43 0.51", "quadrupole_coupling_eQVzz/h_MHz": {"HSE06": 1.72, "DD-PBE0": 1.53, "r²SCAN": 1.34, "PBEsol": 1.01, "PBEsol on the mesh": 1.02}, "η_in_HSE06": 0.11}], "agreement_between_methods": {"about": "Each is against HSE06. The overlap is 1 − Σ|s − s′|/Σ(|s| + |s′|) over all atoms, and is 1 where their spins are the same. The counts and the mean are over the shells above that have a principal value of 5 MHz or more in HSE06, and the mean is of the changes' sizes, in the principal value whose axis lies nearest to that of HSE06's largest.", "DD-PBE0": {"overlap_of_the_atoms'_spins": 0.97, "shells_with_the_same_sign_of_a": "7 of 7", "same_strongest_shell": true, "mean_change_in_the_largest_principal_value_percent": 4}, "r²SCAN": {"overlap_of_the_atoms'_spins": 0.94, "shells_with_the_same_sign_of_a": "7 of 7", "same_strongest_shell": true, "mean_change_in_the_largest_principal_value_percent": 16}, "PBEsol": {"overlap_of_the_atoms'_spins": 0.87, "shells_with_the_same_sign_of_a": "7 of 7", "same_strongest_shell": true, "mean_change_in_the_largest_principal_value_percent": 22}}, "host_crystal": {"space_group": "P6_3mc", "primitive_cell_Å": ["3.1839 0.0000 0.0000", "-1.5920 2.7574 0.0000", "0.0000 0.0000 5.1846"], "supercell_matrix": [[3, -1, 1], [-2, -3, 2], [1, -2, -2]], "nearest_image_Å": 12.6}, "run_times": ["a rough start in PBEsol or PBEsol+U, an HSE06 relaxation, and the couplings in HSE06 and then in the three other methods, and in PBEsol on a mesh, in VASP (156 atoms): 45,701 s on 32 vCPUs (AMD EPYC)."]}